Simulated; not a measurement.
{"formula": "Ca4SnSe5", "space_group": "C2/m", "property": "quasiparticle band gap", "method": {"name": "G₀W₀ from r²SCAN, without phonons or spin–orbit coupling, but for the values that name the coupling", "program": "dft", "known_error": "In our tests on 16 semiconductors with heavy atoms, none an oxide, G₀W₀ from r²SCAN missed the measured band gap by 0.2 eV on average without spin–orbit coupling, and by 0.13 with it."}, "notes": ["For the gap with spin–orbit coupling, each band edge is moved as the coupling moves it in r²SCAN.", "Excitons absorb light below this gap: by some tens of meV in a covalent semiconductor, by up to several tenths of an eV in an oxide, and by 1 to 4 eV where molecular ions or separate groups, such as NO₂⁻ or VO₄³⁻, hold them.", "The DFT code gives the quasiparticle levels, and our own scripts extrapolate them in plane waves and k-points and interpolate them onto a denser mesh of k-points.", "Coordinates of k are in the reciprocal axes of the conventional cell."], "structure": {"cell": {"a": 13.953, "b": 4.191, "c": 10.306, "beta": 119.58}, "sites": [["Ca", "4i", 0.202, 0, 0.798], ["Ca", "4i", 0.4024, 0, 0.6022], ["Sn", "2a", 0, 0, 0], ["Se", "2c", 0, 0, 0.5], ["Se", "4i", 0.2011, 0, 0.3041], ["Se", "4i", 0.3966, 0, 0.1022]], "relaxed_in": "r²SCAN+rVV10", "starting_structure": "a calculated one from the Alexandria database"}, "values": {"band_gap_eV": 3.23, "gap_type": "indirect", "valence_top_at": "near k = (0.04, 0.11, 0.46)", "conduction_bottom_at": "zone-boundary point k = (1, 0, 0)", "least_direct_gap_eV": 3.37, "least_direct_gap_at": "zone-boundary point k = (0, 0, 0.5)", "numerical_error_eV": 0.06, "quasiparticle_weight_at_valence_top": 0.78, "quasiparticle_weight_at_conduction_bottom": 0.8, "gap_between_the_same_states_in_r²SCAN_eV": 2.1, "gap_between_the_same_states_with_bare_exchange_eV": 7.8, "band_gap_with_spin_orbit_eV": 3.21, "least_direct_gap_with_spin_orbit_eV": 3.31}, "measured": ["Measured on Sn0.2Ca0.8Se (alloy, Fm-3m): band gap 2.0 eV (film)."], "ground_state": {"method": "r²SCAN+rVV10", "program": "dft", "energy_above_hull_meV_per_atom": 30, "band_gap_eV": 2.06, "band_gap_with_spin_orbit_eV": 2.05, "magnetic_order": "none"}, "notes_on_the_results": {"notes": ["G₀W₀ starts from r²SCAN without rVV10, whose gap on this structure is 2.09 eV.", "On 24 k-points, with the screening and the empty bands cut off at 100 eV, G₀W₀'s gap is an unconverged 3.06 eV. Extrapolating the mesh, from 10 and 24 points, changes that by 0.00 eV. Extrapolating the basis, by runs with harder PAW files and cutoffs of up to 260 eV on a coarser mesh, and by a remainder that is fitted to higher cutoffs in small cells, changes it by +0.16 eV. An edge lies between the mesh's points, where the correction is interpolated. The numerical error is about ±0.06 eV, mostly from the basis.", "Spin–orbit coupling changes r²SCAN's gap by under 0.02 eV."]}, "run_times": {"this_property": ["G₀W₀@r²SCAN quasiparticle energies with their ground state, 4 runs (10 atoms): from 16 s (4 k-points, 662 bands, 100 eV screening cutoff) to 78 s (4 k-points, 1,332 bands, 165 eV screening cutoff) on 4 vCPUs (Intel Xeon), summing to 3.1 min.", "G₀W₀@r²SCAN quasiparticle energies with their ground state, 2 runs (10 atoms): 25 s (24 k-points, 662 bands, 100 eV screening cutoff) and 67 s (4 k-points, 2,566 bands, 260 eV screening cutoff) on 16 vCPUs (Intel Xeon).", "r²SCAN+rVV10 single point with band energies, 2 runs (10 atoms, 36 k-points): 11 s (bands at 2 k-points) and 12 s (bands at 8 k-points) on 4 vCPUs (Intel Xeon).", "r²SCAN single point, 2 runs (10 atoms): 11 s (36 k-points) and 20 s (144 k-points) on 4 vCPUs (AMD EPYC).", "r²SCAN single point with band energies (10 atoms, 36 k-points, bands at 87 k-points): 11 s on 16 vCPUs (AMD EPYC).", "r²SCAN single point with band energies, 2 runs (10 atoms, 36 k-points): 15 s (bands at 30 k-points) and 18 s (bands at 41 k-points) on 4 vCPUs (AMD EPYC).", "r²SCAN+SOC single point with band energies (10 atoms, 36 k-points, with a search for the band edges over many further k-points): 22 s on 16 vCPUs (Intel Xeon).", "r²SCAN single point with band energies (10 atoms, 36 k-points, bands at 1 k-point): 9 s on 4 vCPUs (Intel Xeon).", "Together these used 52 vCPU-minutes."]}}